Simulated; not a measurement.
{"step": "Ru(PhEt)(chd)* → Ru(PhEt)* + chd*", "covered_by": "PhEt*, 1 in the cell, or 0.6 a nm²", "abbreviations": {"PhEt": "ethylbenzene, C8H10", "chd": "1,3-cyclohexadiene, C6H8"}, "face": "Ru(0001)", "about": "Part of a network of reactions for the thermal atomic layer deposition of Ru on itself. The slab was cut from the crystal at rev-vdW-DF2's lattice (a = 2.711, c = 4.276 Å), and is 6.4 Å thick, with its lowest 50% of atoms held. In rev-vdW-DF2's tests of this slab with Cl, CO and an adatom, a finer k-mesh than the energies' moved an energy of adsorption by up to 0.01 eV (0.5%), a wider cell (where the site was the same) by 0.01 eV (0.6%), and more held layers by 0.07 eV (3.3%), where the percentages are of those energies' mean size.", "method": "Plane-wave PAW DFT in our DFT code. rev-vdW-DF2 made the structures and vibrations, from starts that learned potentials proposed, and r²SCAN+rVV10, optB88-vdW and RPBE are single points on those structures. optB88-vdW is close kin to rev-vdW-DF2, so their agreement shows little. RPBE has no dispersion, so it binds large fragments too weakly, to the slab and to each other. A star marks what is adsorbed. Energies are electronic, with no zero-point energy unless they say so. PET-MAD ran with D3 dispersion. The slab is Ru100, with its lowest 50 atoms held, in a cell of 1.59 nm² by 27.5 Å, with a dipole correction. Its k-mesh is 2×2 shifted for structures and 3×3 shifted for energies, which are extrapolated from a Gaussian smearing of 0.2 eV. Each energy had a search for lower electronic states. rev-vdW-DF2's also tested for a magnet, and the other methods have spin only where it found one. In a bond or a structure the slab's atoms are marked (s) and the layer's (l), and z is from the slab's highest atom under the layer alone. Atoms count as bonded within 1.22 times the sum of their covalent radii plus 0.1 Å, and hollows of different stacking aren't told apart. Wavenumbers are with the slab held still, so by the reduced mass the stretch of a bond to one of its atoms is too low, by up to about half where that atom is much the lighter. The layer is held still too, so the stretch of a heavy atom's bond to one of its light atoms can be several times too low. The layer's copies are spectators, and whatever the equation names is added to them. Every structure has that same count, which stay whole on the slab but are arranged anew, and its energy is taken against the layer alone, as its own search arranged it, which needn't be the lowest way. What is added can squeeze the spectators into the rest of a small cell, which can cost more than on a wide face at this coverage. Only a metal atom that is added, bare or in a complex, may bond to spectators, and not if one of its ligands is their like. Any other bond to one counts as another species, and so as another step. Whether such a layer would form, or last at a process's temperature, isn't tested here. Each reactant and product is at its lowest found, in a cell of its own with the whole layer. But Ru(PhEt)(chd)* was sought by landing the free molecule, so a lower form may lie behind a barrier. A path may pass through such a form, and the values still count from the given one.", "the_layer_alone_in_rev-vdW-DF2": {"copies_by_their_bonds": {"C to 1 Ru (×5)": 1}}, "search": "The learned potential PET-MAD began 32 scans, tried tops in 112 further arrangements of the spectators, and refined the lowest. DFT tried 3 of its lowest paths, and a lower one may exist. Moves between sites, of the spectators too, are taken to be faster than the step.", "known_errors": ["Against 15 barriers of small molecules on Ru, Rh, Ir and NiAl, derived from measurements (three are those of functionals that match molecular beams, one of them RPBE), the mean absolute error was 0.41 eV (46% of the mean size) in rev-vdW-DF2, 0.50 (55%) in r²SCAN+rVV10, 0.35 (39%) in optB88-vdW and 0.16 (18%) in RPBE. On average rev-vdW-DF2 put the 7 from the gas 0.56 eV (77%) too low, the 5 splittings on the surface 0.29 eV (31%) too low and the 3 recombinations 0.28 eV (22%) too high. In rev-vdW-DF2, 29 differences between them of over 0.2 eV (0.87 on average) were 58% off, and 86% had the right sign. So rev-vdW-DF2 missed our pass mark (0.2 eV and 25%, with differences under 50% off and 85% right in sign). RPBE met it. Trends between faces are barely tested. No measured case had a halogen, a precursor or a large ligand, or was on Mo or a silicide.", "In all 26 whole reactions that were checked against tabulated enthalpies (of metal halides, carbonyls and RuO₄), all four methods put the way from the gaseous precursor to the film too far uphill, by a mean 1.6 to 1.9 eV a molecule (47% to 57% of the mean size). Their spread doesn't show this error, and how it's shared among the steps is unknown.", "That check is of clean faces. Among spectators only two values were checked, water's binding among O on Ru and CO's barrier to burning among O on Rh (with 0.44 of a layer, against the measured 0.5), and the mean absolute error was 0.18 eV (20% of the mean size) in rev-vdW-DF2, 0.33 (37%) in r²SCAN+rVV10, 0.18 (21%) in optB88-vdW and 0.27 (30%) in RPBE. These are too few for a pass.", "A lower arrangement may exist. A fragment that is no step's reactant has seldom had such a start.", "Of 161 random states and tops on covered faces, a search twice as long from another seed found one lower by over 0.1 eV for 29 (18%), by 1.12 eV at most, and only a higher one for 25. It found one for 1 of the 2 that had none.", "In 14 random cases with no spin in the narrower cells, VASP's r²SCAN+rVV10 gave the saddles' heights over their two ends within 0.008 eV of this program's on average (1.0% of their mean size), and 0.04 eV at worst."], "outcome": "The top is a saddle that was converged on DFT's forces, with a negative curvature along its mode. DFT relaxations from its two sides gave the structures before and after it. Those could stop at 0.05 eV/Å, so either may be a shelf and no true minimum.", "top_above_the_reactants_eV": {"covered": {"rev-vdW-DF2": 4.04, "r²SCAN+rVV10": 4.22, "optB88-vdW": 3.88, "RPBE": 4.13, "range": "0.34 eV, 8% of their mean size (0.34 eV without RPBE)"}}, "top_above_the_free_molecule_eV": {"covered": {"rev-vdW-DF2": 2.38, "r²SCAN+rVV10": 2.15, "optB88-vdW": 2.26, "RPBE": 4.94, "range": "2.79 eV, 95% of their mean size (0.23 eV without RPBE)", "signs": "agree"}}, "rates": {"about": "By transition-state theory, at kT/h over the highest in free energy of the top and the two sides, with no tunnelling, diffusion or count of equivalent paths. Where two fragments meet, a constant is per site, and is to be multiplied by both coverages. The adsorbate's atoms vibrate harmonically on a rigid slab, with imaginary modes and those under 50 cm⁻¹ raised to that, which understates the entropy of what is loosely bound. They leave out the layer's own vibrations and the entropy of its arrangements. The products apart have no energy here, so no rise to them is counted.", "°C": [200, 300, 400], "forward": {"rev-vdW-DF2_zero_point_change_to_the_top_eV": -0.2, "rev-vdW-DF2_prefactor_over_the_top_at_300_°C_per_s": "1.5e+14", "log10_rate_constant_per_s": {"rev-vdW-DF2": [-26.9, -19.6, -14.5], "r²SCAN+rVV10": [-28.8, -21.2, -15.8], "optB88-vdW": [-25.1, -18.2, -13.3], "RPBE": [-27.9, -20.4, -15.2], "range": [3.7, 3.0, 2.5], "range_without_RPBE": [3.7, 3.0, 2.5]}}, "from_the_gas": {"about": "Of an ideal gas that is trapped at every collision, and then either leaves or takes this step, on 15 sites a nm². It assumes a free way to where the path begins, which may be a ready hole in the layer, so the real chance may be orders of magnitude lower.", "collisions_per_site_and_s_at_10_Pa": [4800.0, 4300.0, 4000.0], "log10_chance_per_collision_if_the_way_in_is_free": {"rev-vdW-DF2": [-26.9, -22.7, -19.8], "r²SCAN+rVV10": [-24.5, -20.7, -18.0], "optB88-vdW": [-25.6, -21.7, -18.9], "RPBE": [-54.2, -45.3, -38.9], "range": [29.7, 24.6, 20.9], "range_without_RPBE": [2.4, 2.0, 1.8]}}}, "in_rev-vdW-DF2": {"apart": {"Ru(PhEt)(chd)*": "C to 1 Ru (×4)"}, "along_the_path": {"before": {"eV_against_the_top_on_the_structures_mesh": -3.08, "parting_Ru1–C20_Å": 2.11, "bonded": "C to 1 Ru (×5)"}, "top": {"eV_against_the_top_on_the_structures_mesh": 0.0, "parting_Ru1–C20_Å": 4.63, "bonded": "C to 1 Ru (×5)"}, "after": {"eV_against_the_top_on_the_structures_mesh": -3.08, "parting_Ru1–C20_Å": 4.96, "bonded": "Ru to 3 Ru; C to 1 Ru (×4); C to 3 Ru"}}, "at_the_top": {"bonds_to_the_slab_Å": {"C9–Ru(s)": [2.45], "C10–Ru(s)": [2.24], "C12–Ru(s)": [2.17], "C16–Ru(s)": [2.12], "C18–Ru(s)": [2.1]}, "own_bonds_Å": {"Ru1–C2": 2.47, "C2–C6": 1.54, "Ru1–C9": 2.08, "C6–C9": 1.53, "C9–C10": 1.5, "C10–C12": 1.46, "Ru1–C14": 2.1, "C12–C14": 1.49, "Ru1–C16": 2.09, "C14–C16": 1.45, "Ru1–C18": 2.11, "C9–C18": 1.5, "C16–C18": 1.83, "C20–C22": 1.46, "C22–C24": 1.35, "C24–C26": 1.5, "C26–C29": 1.53, "C20–C32": 1.35, "C29–C32": 1.5}, "bader_charge_e": -0.48, "bader_charges_e": {"Ru1": 0.37, "C2": -0.04, "C6": 0.06, "C9": -0.15, "C10": -0.14, "C12": -0.11, "C14": -0.12, "C16": -0.24, "C18": -0.27, "C20": -0.04, "C22": -0.04, "C24": -0.04, "C26": 0.04, "C29": 0.04, "C32": -0.04}, "work_function_eV": {"the_layer_alone": 4.48, "with_it": 3.67}, "wavenumbers_cm-1": "227i 27 28 35 50 57 59 75 77 88 110 140 158 213 216 244 279 293 315 358 379 407 423 465 469 480 504 509 520 558 562 643 673 726 731 745 750 763 776 802 834 844 855 911 915 916 930 945 954 969 979 988 995 1008 1012 1049 1065 1120 1126 1132 1147 1158 1165 1214 1248 1265 1278 1298 1302 1307 1320 1327 1355 1380 1385 1392 1400 1415 1493 1559 1630 2572 2645 2697 2844 2870 2893 2903 2913 2949 2951 2958 2970 3004 3035 3047 3057 3067 3079", "to_the_nearest_spectators_Å": ["H17–H(l) 2.18"], "structure_Å": "Ru1 0.00 0.00 3.74; C2 2.21 0.70 4.58; H3 2.94 1.27 5.19; H4 1.26 1.31 4.73; H5 2.11 -0.30 5.05; C6 2.63 0.61 3.10; H7 2.80 1.63 2.70; H8 3.57 0.06 2.99; C9 1.51 -0.07 2.32; C10 1.56 -1.54 2.01; H11 2.48 -2.05 2.32; C12 0.31 -2.28 2.15; H13 0.38 -3.30 2.55; C14 -0.90 -1.52 2.59; H15 -1.71 -2.10 3.03; C16 -1.19 -0.21 2.04; H17 -2.13 0.30 2.32; C18 0.36 0.73 1.79; H19 0.35 1.83 2.04; C20 -3.28 -2.99 5.07; H21 -2.67 -2.51 5.85; C22 -4.33 -2.20 4.42; H23 -4.35 -1.12 4.59; C24 -5.27 -2.81 3.67; H25 -6.09 -2.24 3.22; C26 -5.28 -4.30 3.52; H27 -5.75 -4.59 2.56; H28 -5.91 -4.73 4.32; C29 -3.86 -4.88 3.59; H30 -3.89 -5.98 3.66; H31 -3.34 -4.67 2.62; C32 -3.06 -4.27 4.71; H33 -2.27 -4.85 5.17; Ru(s) 2.06 0.26 -0.05; Ru(s) 0.72 -2.15 0.03; Ru(s) -0.68 0.25 0.03; H(l) -3.61 1.89 2.52"}}, "notes": ["The clean face's top is no saddle.", "Past the top further bonds part, to give Ru(CH3CH2C(CH)CHCHCHCH)* + chd*, so the path doesn't end at the equation's products.", "The two faces' tops are bound in unlike ways, so their difference includes a change of path.", "In RPBE the reactant lies above the free molecule at this structure, so barriers and rates from that state mean little there."], "run_times": ["a search for a fragment's layers with the learned potential PET-MAD (208 atoms): 3,954 s on 16 vCPUs (AMD EPYC).", "anneals by molecular dynamics, and relaxations with a learned potential, and not DFT (118 atoms): 92 s on one shared H100.", "relaxations with a learned potential, and not DFT (118 atoms): 2 s on one shared H100.", "rev-vdW-DF2 relaxation of a slab in our DFT code, 5 runs (118 atoms): 200 to 298 s each on 16 vCPUs (AMD EPYC).", "rev-vdW-DF2 single point on a slab in our DFT code, with a search for lower electronic states, 4 runs (118 to 151 atoms): 157 to 1,495 s each on 16 vCPUs (AMD EPYC, Intel Xeon).", "a search for a fragment's poses with the learned potential PET-MAD (133 atoms): 677 s on 16 vCPUs (AMD EPYC).", "a search for a step's saddles with the learned potential PET-MAD, 2 runs (133 to 151 atoms): 4,217 to 5,981 s each on 16 vCPUs (AMD EPYC, Intel Xeon).", "a search for a fragment's poses among spectators with the learned potential PET-MAD (151 atoms): 632 s on 16 vCPUs (AMD EPYC).", "rev-vdW-DF2 search for a saddle and its ends in our DFT code, with the learned potential PET-MAD choosing the steps, 2 runs (151 atoms): 12,211 to 23,336 s each on 16 vCPUs (Intel Xeon).", "r²SCAN+rVV10 single point on a slab in our DFT code, with a search for lower electronic states, 2 runs (118 to 151 atoms): 604 to 994 s each on 16 vCPUs (Intel Xeon).", "optB88-vdW single point on a slab in our DFT code, with a search for lower electronic states, 2 runs (118 to 151 atoms): 177 to 292 s each on 16 vCPUs (Intel Xeon).", "RPBE single point on a slab in our DFT code, with a search for lower electronic states, 2 runs (118 to 151 atoms): 115 to 157 s each on 16 vCPUs (AMD EPYC).", "rev-vdW-DF2 relaxation of a held top in our DFT code, with the learned potential PET-MAD choosing the steps (151 atoms): 180 s on 16 vCPUs (AMD EPYC).", "rev-vdW-DF2 force constants of an adsorbate by finite differences in our DFT code, 6 runs (151 atoms): 1,853 to 5,355 s each on 16 vCPUs (AMD EPYC, Intel Xeon)."]}